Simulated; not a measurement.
{"formula": "Ca2YRh", "space_group": "Amm2", "property": "relaxed structure and formation energy", "method": {"name": "r²SCAN+rVV10", "program": "dft", "known_error": "On layered crystals in our tests, it missed measured formation enthalpies by 0.08 eV per atom and volumes by 1.9% on average. Its competing phases and elements may have used any of our builds. Put on one zero, their energies agreed within 0.13 meV per atom in nine of ten, but about one magnetic run in fifty ended in another state."}, "notes": ["A learned potential took the relaxation's first steps, and DFT finished it. No distortion of lower symmetry was looked for, except any that an order of spins or orbitals brings, so the crystal may be unstable against one.", "The hull is built from a list of measured and predicted phases of these elements, in the same method. Most of those were relaxed by a learned potential and then loosely by DFT, which in a few left the potential's cell as it was.", "In our tests the cohesive energies of 22 transition metals missed by 0.4 eV per atom on average, and a compound carries its elements' errors in proportion.", "The states at the Fermi level are averaged over about 0.1 eV.", "A label such as Ca1 counts that element's sites, in the structure's order.", "Our list of phases has no other structure of this formula, so none was compared."], "caution": "Some of these results are doubtful; see the notes after them.", "structure": {"cell": {"a": 3.707, "b": 4.061, "c": 16.532}, "sites": [["Ca", "2a", 0, 0, 0], ["Ca", "2b", 0.5, 0, 0.3244], ["Y", "2a", 0, 0, 0.6752], ["Rh", "2b", 0.5, 0, 0.145]], "relaxed_in": "r²SCAN+rVV10", "before_relaxation": {"source": "a calculated one from the Alexandria database", "space_group": "Amm2", "cell": {"a": 3.738, "b": 4.109, "c": 16.419}, "sites": [["Ca", "2a", 0, 0, 0], ["Ca", "2b", 0.5, 0, 0.3258], ["Y", "2a", 0, 0, 0.6776], ["Rh", "2b", 0.5, 0, 0.1448]]}}, "values": {"formation_energy_eV_per_atom": -0.309, "energy_above_hull_meV_per_atom": 122, "cohesive_energy_eV_per_atom": 3.96, "band_gap_eV": 0.0, "states_at_fermi_level_per_eV_per_atom": 0.58, "unenhanced_sommerfeld_coefficient_mJ_per_K2_per_mol_of_atoms": 1.37, "density_g_per_cm3": 3.63, "volume_Å3_per_atom": 31.1, "magnetic_order": "none", "dimensions_of_bonding": 2, "is_polar": true, "nearest_neighbours_Å": {"Y–Rh": 2.79, "Ca–Rh": 2.97}, "neighbours": {"Ca1": "2 Rh at 3.03 Å (75° apart), 2 Y at 3.54 Å and 2 Ca at 3.71 Å", "Ca2": "1 Rh at 2.97 Å, 4 Y at 3.69 Å and 2 Ca at 3.71 Å", "Y": "4 Rh at 2.79 Å, 6 Ca (2 at 3.54 and 4 at 3.69 Å) and 2 Y at 3.71 Å", "Rh": "4 Y at 2.79 Å and 3 Ca (1 at 2.97 and 2 at 3.03 Å)"}, "shortest_distances_of_other_pairs_Å": {"Rh–Rh": 3.71}, "lowest_mixture_of_other_formulas": [{"formula": "YRh", "space_group": "Pm-3m", "share_of_atoms": 0.5, "formation_energy_eV_per_atom": -0.863, "structure_is_from": "the Materials Project"}, {"formula": "Ca", "share_of_atoms": 0.5}], "energy_above_that_mixture_meV_per_atom": 122}, "notes_on_the_results": {"notes": ["The strongest bonds, judged by their lengths, form layers, and the shortest contact between those is Ca–Ca at 4.00 Å.", "The formation energy is relative to fcc Ca, hcp Y (ferromagnetic in r²SCAN+rVV10, unlike the real metal; the moments lower that metal by about 40 meV per Y atom) and fcc Rh.", "No lower state came from starting with parallel or opposed spins.", "The Ca–Ca contact of 4.00 Å isn't counted as a bond, but is at most 5% longer than the bonds in Ca metal, so the crystal's bonding may well be three-dimensional after all."]}, "run_times": {"relaxation_and_ground_state": ["The learned potential PET-MAD, first guess at the structure, which DFT may not use (4 atoms): 12 s on 4 vCPUs (AMD EPYC).", "r²SCAN+rVV10 single point, 10 runs: from 7 s (4 atoms, 320 k-points, light settings) to 37 s (8 atoms, 160 k-points, spin-polarised, light settings) on 4 vCPUs (AMD EPYC), summing to 2.6 min.", "r²SCAN+rVV10 single point, 3 runs (8 atoms, spin-polarised, light settings): from 14 s (160 k-points) to 25 s (192 k-points) on 16 vCPUs (AMD EPYC), summing to 56 s.", "r²SCAN+rVV10 relaxation (4 atoms, 270 k-points, 6 steps): 20 s on 4 vCPUs (AMD EPYC).", "r²SCAN+rVV10 relaxation (4 atoms, 1,728 k-points, 5 steps): 22 s on 16 vCPUs (AMD EPYC).", "r²SCAN+rVV10 single point with band energies (4 atoms, 360 k-points, bands at 280 k-points): 6 s on 16 vCPUs (AMD EPYC).", "Together these used 35 vCPU-minutes."]}}